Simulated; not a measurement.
{"formula": "CsCrP2Se6S", "space_group": "C2", "property": "band gap", "method": {"name": "HSE06, without phonons or spin–orbit coupling", "program": "dft", "known_error": "In our tests on 44 magnetic insulators of 3d metals, HSE06 missed the measured gap, mostly an edge of absorption, by 0.7 eV on average, and was usually too wide."}, "notes": ["Whether the gap is direct is judged in the zone of the magnetic cell, which is twice as large as the crystal's primitive cell and folds its bands.", "HSE06 can open a false gap in a magnetic chalcogenide, pnictide or intermetallic compound of V, Cr, Fe, Co or Ni that is really a metal, or make a real gap far too wide: in one of our tests three times the measured one.", "The remaining notes are on the crystal's structure and ground state.", "r²SCAN+rVV10 can choose the wrong magnetic order, or give one to a crystal that really has none."], "values": {"band_gap_eV": 2.47, "gap_type": "direct", "least_direct_gap_eV": 2.47}, "structure": {"cell": {"a": 8.962, "b": 10.135, "c": 6.791, "beta": 98.37}, "sites": [["Cs", "2a", 0, 0, 0], ["Cr", "2b", 0, 0.5689, 0.5], ["P", "4c", 0.1958, 0.2203, 0.5734], ["Se", "4c", 0.1394, 0.3965, 0.7304], ["Se", "4c", 0.1589, 0.5917, 0.223], ["Se", "4c", 0.1836, 0.7389, 0.6823], ["S", "2b", 0, 0.0968, 0.5]], "relaxed_in": "r²SCAN+rVV10", "starting_structure": "a calculated one from the Open Quantum Materials Database"}, "ground_state": {"method": "r²SCAN+rVV10", "program": "dft", "energy_above_hull_meV_per_atom": 4, "band_gap_eV": 1.72, "magnetic_order": "antiferromagnetic"}, "run_times": {"this_property": ["HSE06 single point with band energies (22 atoms, 12 k-points, bands at 8 k-points, spin-polarised): 73 s on 16 vCPUs (AMD EPYC)."]}}